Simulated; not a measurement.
{"formula": "CrGeOS", "space_group": "Imm2", "property": "orbital make-up of the electronic states", "method": {"name": "r²SCAN+rVV10, with Löwdin's projections of the states", "program": "our DFT code", "known_error": "In our tests on 61 crystals, our DFT code and VASP agreed within 0.05 eV on a centre and 1 point on a share nine times in ten, but another choice of orbitals often changes a share by 10 to 60% of itself, and typically moves a centre by 0.1 eV, or by 0.3 for an early metal's d and 0.7 for a metal's p."}, "notes": ["Our DFT code projects the states on free atoms' orbitals, made orthogonal by Löwdin's method, and our own script averages over energy, so counts and shares are approximate.", "A shell's centre is the mean energy of the middle 80% of its filled states, over all its element's atoms, and its marks are the means around their 10% and 90% points. Its count includes its share of the bonds, so a formally empty shell has one too.", "What a shell has below the lowest energy that is counted, as in the 2s bands of N, O and F, is left out, so its count can be short.", "Energies are from the Fermi level, and states are counted down to −12 eV, or −17 for Ge 4s. A shell may have gaps between its marks, so its centre is a mean and needn't be a level. Weight in a distant band can pull a mark far out, and the centre too.", "Densities of states are of both spins, and are converged to about 5%, except beside narrow peaks and in dips. Those at the Fermi level are averaged over about 0.1 eV, so beside a steep edge they take in its tail.", "The rest of the states lies in shells that aren't named, such as most elements' outer s, or in no orbital, as between the atoms. Most metals' empty p shells aren't projected on, so their neighbours' counts and shares take in part of that weight.", "The remaining notes are on the crystal's structure and ground state.", "Without a U, r²SCAN+rVV10 can turn an insulating sulfide or selenide with moments into a metal, as r²SCAN did GaV₄S₈ in our tests, though most such metals had no gap in HSE06 either.", "r²SCAN+rVV10 can give a metal moments that are too large, or that the real one lacks, and can choose the wrong order."], "caution": "The crystal's structure or ground state is in some doubt; see the notes after the results.", "values": {"filled_shells": {"Cr 3d": {"electrons_per_atom": 4.6, "centre_eV": -2.72, "lower_mark_eV": -5.8, "upper_mark_eV": -0.8}, "Ge 4s": {"electrons_per_atom": 1.6, "centre_eV": -6.88, "lower_mark_eV": -9.8, "upper_mark_eV": -2.3}, "Ge 4p": {"electrons_per_atom": 1.6, "centre_eV": -3.91, "lower_mark_eV": -7.4, "upper_mark_eV": -0.6}, "O 2p": {"electrons_per_atom": 4.9, "centre_eV": -5.59, "lower_mark_eV": -8.9, "upper_mark_eV": -2.7}, "S 3p": {"electrons_per_atom": 4.6, "centre_eV": -4.5, "lower_mark_eV": -6.6, "upper_mark_eV": -2.1}}, "states_at_the_fermi_level_per_eV_per_atom": 0.37, "mean_states_per_eV_per_atom_in_ranges_from_the_fermi_level": {"−1.5 to 0 eV": 0.32, "−0.3 to 0 eV": 0.35, "0 to 0.3 eV": 0.36, "0 to 1.5 eV": 0.3}, "shares_at_the_fermi_level_percent": {"Cr 3d": 53, "Ge 4p": 16, "S 3p": 11, "O 2p": 10, "Ge 4s": 3, "the rest": 7}, "states_at_the_fermi_level_per_eV_per_atom_of_its_element": {"Cr 3d": 0.78, "Ge 4s": 0.048, "Ge 4p": 0.23, "O 2p": 0.14, "S 3p": 0.17}}, "structure": {"cell": {"a": 3.123, "b": 3.148, "c": 13.726}, "sites": [["Cr", "2a", 0, 0, 0], ["Ge", "2b", 0, 0.5, 0.2734], ["O", "2a", 0, 0, 0.858], ["S", "2a", 0, 0, 0.5555]], "relaxed_in": "r²SCAN+rVV10", "starting_structure": "a calculated one from the Alexandria database"}, "ground_state": {"method": "r²SCAN+rVV10", "program": "our DFT code", "energy_above_hull_meV_per_atom": 459, "magnetic_order": "antiferromagnetic"}, "notes_on_the_results": {"notes": ["Within 1.5 eV of the Fermi level the density of states, per eV and atom and averaged over about 0.1 eV, is highest (0.92) at the lower end of that range. Within 1.5 eV of the Fermi level it is lowest (0.21) at −0.65 eV.", "The remaining notes are on the crystal's structure and ground state.", "Another structure of this formula, one from Alexandria in space group Cm, lies 73 meV per atom below the crystal."]}, "run_times": {"this_property": ["Our DFT code, r²SCAN+rVV10 single point with density of states (8 atoms, 648 k-points, 3,840-point k-mesh for the density of states, spin-polarised): 2.3 min on 16 vCPUs (Intel Xeon)."]}}